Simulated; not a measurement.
{"series": "Core levels of the products of the adsorption of Sn(NMe2)4 on the hydroxylated (100) faces of Si and Ge", "what_changes": "the share of Ge", "about": "These values are gathered from the members' own records, and the series may have further members that aren't given here. A pair of members is compared in the methods that have both. The methods disagree on it if two put it in opposite orders, each by more than any stated margin, and it's otherwise too close to tell if one is within that margin. Signs are counted likewise. A percentage is null where the mean size is within the margin. Agreement between methods doesn't show that they're right.", "quantities": [{"quantity": "Sn 3d5/2 binding energy from the clean face's vacuum level, in eV", "methods_and_checks": ["Plane-wave PAW DFT in VASP 6.6.1, as the difference of total energies with and without a core hole, corrected on a surface for the hole's periodic images. Each functional takes the same structure, which r²SCAN+rVV10 in our DFT code relaxed, mostly from a learned potential's proposal. Each element's binding energies are tied to one measured line, so the functionals' agreement on their size shows little, and it's their changes between members that test them. The runs have a frozen core, and on our test molecules r²SCAN's 2p shifts of Al, Si, P and S were on average 6 to 7% larger than all-electron PySCF's, by up to 0.6 eV, and some metals' were off by as large a share or more. A small shift whose initial- and final-state parts nearly cancel can be off by a larger one. A member with unlike atoms of an element gives the sort that its note names. Unless the quantity names an element, that atom can be of another element from one member to the next, as the one that binds comes first. Outside metals each face has its own zero, its vacuum level, so a change of binding energy between faces includes that of their potentials, and spectra wouldn't show it as it stands. Members can differ in their site and coverage, and their own records have the known errors."], "members": [{"member": "Si(100)-(2×1), with one OH and one H on each dimer, and every OH on the same side of the row", "note": "3d5/2 of Sn in C6H19N3Sn, bonded to 3 N, and to Si of the surface; its sort is unchecked against measurements", "r²SCAN": 491.1, "HSE06": 491.22, "PBEsol": 490.85}, {"member": "Si₀.₅Ge₀.₅(100), with OH on each dimer's Si and H on its Ge, on alternate sides of the row", "note": "3d5/2 of Sn in C8H26N4Sn, bonded to 4 N, and to Ge of the surface; its sort is unchecked against measurements", "r²SCAN": 490.7, "HSE06": 490.8, "PBEsol": 490.45}], "agreement": {"margin": 0.1, "all methods": {"on_each_member's_sign": {"agree": 2, "disagree": 0}, "on_each_pair's_order": {"agree": 1, "disagree": 0}}, "HSE06 against r²SCAN": {"on_each_member's_sign": {"agree": 2, "disagree": 0}, "on_each_pair's_order": {"agree": 1, "disagree": 0}, "mean_difference": 0.11, "mean_absolute_difference_as_percent_of_the_mean_size": 0.0, "mean_absolute_difference_in_changes_between_members_as_percent_of_their_mean_size": 5.0}, "PBEsol against r²SCAN": {"on_each_member's_sign": {"agree": 2, "disagree": 0}, "on_each_pair's_order": {"agree": 1, "disagree": 0}, "mean_difference": -0.25, "mean_absolute_difference_as_percent_of_the_mean_size": 0.1, "mean_absolute_difference_in_changes_between_members_as_percent_of_their_mean_size": 0.0}}}, {"quantity": "shift from free Sn(NMe2)4's Sn bonded to 4 N, in eV", "methods_and_checks": ["Plane-wave PAW DFT in VASP 6.6.1, as the difference of total energies with and without a core hole, corrected on a surface for the hole's periodic images. Each functional takes the same structure, which r²SCAN+rVV10 in our DFT code relaxed, mostly from a learned potential's proposal. Each element's binding energies are tied to one measured line, so the functionals' agreement on their size shows little, and it's their changes between members that test them. The runs have a frozen core, and on our test molecules r²SCAN's 2p shifts of Al, Si, P and S were on average 6 to 7% larger than all-electron PySCF's, by up to 0.6 eV, and some metals' were off by as large a share or more. A small shift whose initial- and final-state parts nearly cancel can be off by a larger one. A member with unlike atoms of an element gives the sort that its note names. Unless the quantity names an element, that atom can be of another element from one member to the next, as the one that binds comes first. Outside metals each face has its own zero, its vacuum level, so a change of binding energy between faces includes that of their potentials, and spectra wouldn't show it as it stands. Members can differ in their site and coverage, and their own records have the known errors."], "members": [{"member": "Si(100)-(2×1), with one OH and one H on each dimer, and every OH on the same side of the row", "note": "3d5/2 of Sn in C6H19N3Sn, bonded to 3 N, and to Si of the surface; counted from free Sn(NMe2)4's Sn bonded to 4 N; its sort is unchecked against measurements", "r²SCAN": -0.38, "HSE06": -0.37, "PBEsol": -0.48}, {"member": "Si₀.₅Ge₀.₅(100), with OH on each dimer's Si and H on its Ge, on alternate sides of the row", "note": "3d5/2 of Sn in C8H26N4Sn, bonded to 4 N, and to Ge of the surface; counted from free Sn(NMe2)4's Sn bonded to 4 N; its sort is unchecked against measurements", "r²SCAN": -0.78, "HSE06": -0.78, "PBEsol": -0.88}], "agreement": {"margin": 0.1, "all methods": {"on_each_member's_sign": {"agree": 2, "disagree": 0}, "on_each_pair's_order": {"agree": 1, "disagree": 0}}, "HSE06 against r²SCAN": {"on_each_member's_sign": {"agree": 2, "disagree": 0}, "on_each_pair's_order": {"agree": 1, "disagree": 0}, "mean_difference": 0.005, "mean_absolute_difference_as_percent_of_the_mean_size": 0.9, "mean_absolute_difference_in_changes_between_members_as_percent_of_their_mean_size": 2.5}, "PBEsol against r²SCAN": {"on_each_member's_sign": {"agree": 2, "disagree": 0}, "on_each_pair's_order": {"agree": 1, "disagree": 0}, "mean_difference": -0.1, "mean_absolute_difference_as_percent_of_the_mean_size": 17.2, "mean_absolute_difference_in_changes_between_members_as_percent_of_their_mean_size": 0.0}}}, {"quantity": "N 1s binding energy from the clean face's vacuum level, in eV", "methods_and_checks": ["Plane-wave PAW DFT in VASP 6.6.1, as the difference of total energies with and without a core hole, corrected on a surface for the hole's periodic images. Each functional takes the same structure, which r²SCAN+rVV10 in our DFT code relaxed, mostly from a learned potential's proposal. Each element's binding energies are tied to one measured line, so the functionals' agreement on their size shows little, and it's their changes between members that test them. The runs have a frozen core, and on our test molecules r²SCAN's 2p shifts of Al, Si, P and S were on average 6 to 7% larger than all-electron PySCF's, by up to 0.6 eV, and some metals' were off by as large a share or more. A small shift whose initial- and final-state parts nearly cancel can be off by a larger one. A member with unlike atoms of an element gives the sort that its note names. Unless the quantity names an element, that atom can be of another element from one member to the next, as the one that binds comes first. Outside metals each face has its own zero, its vacuum level, so a change of binding energy between faces includes that of their potentials, and spectra wouldn't show it as it stands. Members can differ in their site and coverage, and their own records have the known errors."], "members": [{"member": "Si(100)-(2×1), with one OH and one H on each dimer, and every OH on the same side of the row", "note": "1s of N in C2H6N, bonded to 2 C, and to Si of the surface; its sort is unchecked against measurements", "r²SCAN": 402.96, "HSE06": 403.01, "PBEsol": 403.02}, {"member": "Si₀.₅Ge₀.₅(100), with OH on each dimer's Si and H on its Ge, on alternate sides of the row", "note": "1s of N in C8H26N4Sn, bonded to H, 2 C and Sn; the mean of 1 at 403.84 and 1 at 404.34 in r²SCAN; its sort is unchecked against measurements", "r²SCAN": 404.09, "HSE06": 404.13, "PBEsol": 404.11}], "agreement": {"margin": 0.1, "all methods": {"on_each_member's_sign": {"agree": 2, "disagree": 0}, "on_each_pair's_order": {"agree": 1, "disagree": 0}}, "HSE06 against r²SCAN": {"on_each_member's_sign": {"agree": 2, "disagree": 0}, "on_each_pair's_order": {"agree": 1, "disagree": 0}, "mean_difference": 0.045, "mean_absolute_difference_as_percent_of_the_mean_size": 0.0, "mean_absolute_difference_in_changes_between_members_as_percent_of_their_mean_size": 0.9}, "PBEsol against r²SCAN": {"on_each_member's_sign": {"agree": 2, "disagree": 0}, "on_each_pair's_order": {"agree": 1, "disagree": 0}, "mean_difference": 0.04, "mean_absolute_difference_as_percent_of_the_mean_size": 0.0, "mean_absolute_difference_in_changes_between_members_as_percent_of_their_mean_size": 3.5}}}, {"quantity": "shift from free Sn(NMe2)4's N bonded to 2 C and Sn, in eV", "methods_and_checks": ["Plane-wave PAW DFT in VASP 6.6.1, as the difference of total energies with and without a core hole, corrected on a surface for the hole's periodic images. Each functional takes the same structure, which r²SCAN+rVV10 in our DFT code relaxed, mostly from a learned potential's proposal. Each element's binding energies are tied to one measured line, so the functionals' agreement on their size shows little, and it's their changes between members that test them. The runs have a frozen core, and on our test molecules r²SCAN's 2p shifts of Al, Si, P and S were on average 6 to 7% larger than all-electron PySCF's, by up to 0.6 eV, and some metals' were off by as large a share or more. A small shift whose initial- and final-state parts nearly cancel can be off by a larger one. A member with unlike atoms of an element gives the sort that its note names. Unless the quantity names an element, that atom can be of another element from one member to the next, as the one that binds comes first. Outside metals each face has its own zero, its vacuum level, so a change of binding energy between faces includes that of their potentials, and spectra wouldn't show it as it stands. Members can differ in their site and coverage, and their own records have the known errors."], "members": [{"member": "Si(100)-(2×1), with one OH and one H on each dimer, and every OH on the same side of the row", "note": "1s of N in C2H6N, bonded to 2 C, and to Si of the surface; counted from free Sn(NMe2)4's N bonded to 2 C and Sn; its sort is unchecked against measurements", "r²SCAN": -0.42, "HSE06": -0.43, "PBEsol": -0.53}, {"member": "Si₀.₅Ge₀.₅(100), with OH on each dimer's Si and H on its Ge, on alternate sides of the row", "note": "1s of N in C8H26N4Sn, bonded to H, 2 C and Sn; the mean of 1 at 0.47 and 1 at 0.96 in r²SCAN; counted from free Sn(NMe2)4's N bonded to 2 C and Sn; its sort is unchecked against measurements", "r²SCAN": 0.71, "HSE06": 0.69, "PBEsol": 0.56}], "agreement": {"margin": 0.1, "all methods": {"on_each_member's_sign": {"agree": 2, "disagree": 0}, "on_each_pair's_order": {"agree": 1, "disagree": 0}}, "HSE06 against r²SCAN": {"on_each_member's_sign": {"agree": 2, "disagree": 0}, "on_each_pair's_order": {"agree": 1, "disagree": 0}, "mean_difference": -0.015, "mean_absolute_difference_as_percent_of_the_mean_size": 2.7, "mean_absolute_difference_in_changes_between_members_as_percent_of_their_mean_size": 0.9}, "PBEsol against r²SCAN": {"on_each_member's_sign": {"agree": 2, "disagree": 0}, "on_each_pair's_order": {"agree": 1, "disagree": 0}, "mean_difference": -0.13, "mean_absolute_difference_as_percent_of_the_mean_size": 23.0, "mean_absolute_difference_in_changes_between_members_as_percent_of_their_mean_size": 3.5}}}, {"quantity": "C 1s binding energy from the clean face's vacuum level, in eV", "methods_and_checks": ["Plane-wave PAW DFT in VASP 6.6.1, as the difference of total energies with and without a core hole, corrected on a surface for the hole's periodic images. Each functional takes the same structure, which r²SCAN+rVV10 in our DFT code relaxed, mostly from a learned potential's proposal. Each element's binding energies are tied to one measured line, so the functionals' agreement on their size shows little, and it's their changes between members that test them. The runs have a frozen core, and on our test molecules r²SCAN's 2p shifts of Al, Si, P and S were on average 6 to 7% larger than all-electron PySCF's, by up to 0.6 eV, and some metals' were off by as large a share or more. A small shift whose initial- and final-state parts nearly cancel can be off by a larger one. A member with unlike atoms of an element gives the sort that its note names. Unless the quantity names an element, that atom can be of another element from one member to the next, as the one that binds comes first. Outside metals each face has its own zero, its vacuum level, so a change of binding energy between faces includes that of their potentials, and spectra wouldn't show it as it stands. Members can differ in their site and coverage, and their own records have the known errors."], "members": [{"member": "Si(100)-(2×1), with one OH and one H on each dimer, and every OH on the same side of the row", "note": "1s of C in C2H6N, bonded to 3 H and N; its sort is unchecked against measurements", "r²SCAN": 289.98, "HSE06": 290.02, "PBEsol": 289.85}, {"member": "Si₀.₅Ge₀.₅(100), with OH on each dimer's Si and H on its Ge, on alternate sides of the row", "note": "1s of C in C8H26N4Sn, bonded to 3 H and N; its sort is unchecked against measurements", "r²SCAN": 290.1, "HSE06": 290.11, "PBEsol": 290.0}], "agreement": {"margin": 0.1, "all methods": {"on_each_member's_sign": {"agree": 2, "disagree": 0}, "on_each_pair's_order": {"agree": 0, "disagree": 0, "too_close_to_tell": 1}}, "HSE06 against r²SCAN": {"on_each_member's_sign": {"agree": 2, "disagree": 0}, "on_each_pair's_order": {"agree": 0, "disagree": 0, "too_close_to_tell": 1}, "mean_difference": 0.025, "mean_absolute_difference_as_percent_of_the_mean_size": 0.0, "mean_absolute_difference_in_changes_between_members_as_percent_of_their_mean_size": 25.0}, "PBEsol against r²SCAN": {"on_each_member's_sign": {"agree": 2, "disagree": 0}, "on_each_pair's_order": {"agree": 1, "disagree": 0}, "mean_difference": -0.115, "mean_absolute_difference_as_percent_of_the_mean_size": 0.0, "mean_absolute_difference_in_changes_between_members_as_percent_of_their_mean_size": 25.0}}}, {"quantity": "shift from free Sn(NMe2)4's C bonded to 3 H and N, in eV", "methods_and_checks": ["Plane-wave PAW DFT in VASP 6.6.1, as the difference of total energies with and without a core hole, corrected on a surface for the hole's periodic images. Each functional takes the same structure, which r²SCAN+rVV10 in our DFT code relaxed, mostly from a learned potential's proposal. Each element's binding energies are tied to one measured line, so the functionals' agreement on their size shows little, and it's their changes between members that test them. The runs have a frozen core, and on our test molecules r²SCAN's 2p shifts of Al, Si, P and S were on average 6 to 7% larger than all-electron PySCF's, by up to 0.6 eV, and some metals' were off by as large a share or more. A small shift whose initial- and final-state parts nearly cancel can be off by a larger one. A member with unlike atoms of an element gives the sort that its note names. Unless the quantity names an element, that atom can be of another element from one member to the next, as the one that binds comes first. Outside metals each face has its own zero, its vacuum level, so a change of binding energy between faces includes that of their potentials, and spectra wouldn't show it as it stands. Members can differ in their site and coverage, and their own records have the known errors."], "members": [{"member": "Si(100)-(2×1), with one OH and one H on each dimer, and every OH on the same side of the row", "note": "1s of C in C2H6N, bonded to 3 H and N; counted from free Sn(NMe2)4's C bonded to 3 H and N; its sort is unchecked against measurements", "r²SCAN": -0.99, "HSE06": -0.97, "PBEsol": -1.1}, {"member": "Si₀.₅Ge₀.₅(100), with OH on each dimer's Si and H on its Ge, on alternate sides of the row", "note": "1s of C in C8H26N4Sn, bonded to 3 H and N; counted from free Sn(NMe2)4's C bonded to 3 H and N; its sort is unchecked against measurements", "r²SCAN": -0.86, "HSE06": -0.87, "PBEsol": -0.94}], "agreement": {"margin": 0.1, "all methods": {"on_each_member's_sign": {"agree": 2, "disagree": 0}, "on_each_pair's_order": {"agree": 0, "disagree": 0, "too_close_to_tell": 1}}, "HSE06 against r²SCAN": {"on_each_member's_sign": {"agree": 2, "disagree": 0}, "on_each_pair's_order": {"agree": 0, "disagree": 0, "too_close_to_tell": 1}, "mean_difference": 0.005, "mean_absolute_difference_as_percent_of_the_mean_size": 1.6, "mean_absolute_difference_in_changes_between_members_as_percent_of_their_mean_size": 23.1}, "PBEsol against r²SCAN": {"on_each_member's_sign": {"agree": 2, "disagree": 0}, "on_each_pair's_order": {"agree": 1, "disagree": 0}, "mean_difference": -0.095, "mean_absolute_difference_as_percent_of_the_mean_size": 10.3, "mean_absolute_difference_in_changes_between_members_as_percent_of_their_mean_size": 23.1}}}, {"quantity": "shift from the substrate's own line, of a surface atom that the species has changed, in eV", "methods_and_checks": ["Plane-wave PAW DFT in VASP 6.6.1, as the difference of total energies with and without a core hole, corrected on a surface for the hole's periodic images. Each functional takes the same structure, which r²SCAN+rVV10 in our DFT code relaxed, mostly from a learned potential's proposal. Each element's binding energies are tied to one measured line, so the functionals' agreement on their size shows little, and it's their changes between members that test them. The runs have a frozen core, and on our test molecules r²SCAN's 2p shifts of Al, Si, P and S were on average 6 to 7% larger than all-electron PySCF's, by up to 0.6 eV, and some metals' were off by as large a share or more. A small shift whose initial- and final-state parts nearly cancel can be off by a larger one. A member with unlike atoms of an element gives the sort that its note names. Unless the quantity names an element, that atom can be of another element from one member to the next, as the one that binds comes first. Outside metals each face has its own zero, its vacuum level, so a change of binding energy between faces includes that of their potentials, and spectra wouldn't show it as it stands. Members can differ in their site and coverage, and their own records have the known errors."], "members": [{"member": "Si(100)-(2×1), with one OH and one H on each dimer, and every OH on the same side of the row", "note": "2p3/2 of surface Si bonded to O and 2 Si, and to N of the species; its sort is unchecked against measurements", "r²SCAN": 1.4, "HSE06": 1.38, "PBEsol": 1.2}, {"member": "Si₀.₅Ge₀.₅(100), with OH on each dimer's Si and H on its Ge, on alternate sides of the row", "note": "3d5/2 of surface Ge bonded to 3 Si, and to Sn of the species; its sort is unchecked against measurements", "r²SCAN": 0.17, "HSE06": 0.21, "PBEsol": 0.17}], "agreement": {"margin": 0.1, "all methods": {"on_each_member's_sign": {"agree": 2, "disagree": 0}, "on_each_pair's_order": {"agree": 1, "disagree": 0}}, "HSE06 against r²SCAN": {"on_each_member's_sign": {"agree": 2, "disagree": 0}, "on_each_pair's_order": {"agree": 1, "disagree": 0}, "mean_difference": 0.01, "mean_absolute_difference_as_percent_of_the_mean_size": 3.8, "mean_absolute_difference_in_changes_between_members_as_percent_of_their_mean_size": 4.9}, "PBEsol against r²SCAN": {"on_each_member's_sign": {"agree": 2, "disagree": 0}, "on_each_pair's_order": {"agree": 1, "disagree": 0}, "mean_difference": -0.1, "mean_absolute_difference_as_percent_of_the_mean_size": 12.7, "mean_absolute_difference_in_changes_between_members_as_percent_of_their_mean_size": 16.3}}}]}